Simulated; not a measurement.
{"formula": "EuZn2P2", "space_group": "P-3m1", "property": "sound speeds, the Debye temperature, and rough estimates of the thermal conductivity", "method": {"name": "Christoffel's equation for sound, starting from the crystal as relaxed in LAK", "program": "VASP 6.6.1", "run_in": "LAK", "by_quantity": ["Debye temperature, longitudinal speed of sound, transverse speed of sound: LAK, from the elastic constants"], "in_general": "The elastic constants, from strained cells in the ground state's own method, give the speeds and the Debye temperature. Cahill's model gives the conductivity of a glass, and Slack's formula a rough one for the crystal, with no scattering calculated and the anharmonicity guessed from Poisson's ratio. In our test on 51 measured crystals, with r²SCAN's elastic constants, Slack's was typically off by a factor of 2.6, either way. The ground state's own program gives the stresses. Our own scripts fit the elastic constants to them, and apply the published formulas."}, "values": {"longitudinal_sound_speed_of_a_polycrystal_in_km/s": 4.9, "shear_sound_speed_of_a_polycrystal_in_km/s": 2.92, "Debye_mean_of_the_sound_speeds_in_km/s": 3.22, "highest_sound_speed_in_any_direction_in_km/s": 5.21, "lowest_sound_speed_in_any_direction_in_km/s": 2.65, "acoustic_impedance_of_a_polycrystal_in_MRayl": 27.4, "Debye_temperature_from_the_elastic_constants_in_K": 350, "least_lattice_thermal_conductivity_at_300_K_by_Cahill's_model_in_W/(m_K)": 0.73, "lattice_thermal_conductivity_at_300_K_by_Slack's_formula_in_W/(m_K)": null}, "structure": {"cell": {"a": 4.112, "c": 7.003}, "sites": [["Eu", "1a", 0, 0, 0], ["Zn", "2d", "1/3", "2/3", 0.3695], ["P", "2d", "1/3", "2/3", 0.7298]], "relaxed_in": "LAK", "starting_structure": "a calculated one from the Materials Project"}, "notes_on_the_results": {"notes": ["Sound, from the elastic constants by VASP's LAK: in a polycrystal 4.90 km/s lengthwise and 2.92 in shear, from a bulk modulus of 70.9 GPa, a shear modulus of 47.5 GPa and a density of 5.58 g/cm³. Its acoustic impedance is 27.4 MRayl.", "The three waves' speeds in km/s are 5.08, 3.28 and 2.65 along a; 4.64, 2.84 and 2.84 along c. Over all directions they range from 2.65 to 5.21.", "Debye temperature: 350 K, from a mean speed of 3.22 km/s, which is over the single crystal's directions and weights the slowest waves most.", "Cahill's model gives 0.73 W/(m K) at 300 K for the conductivity that its lattice would have as a glass, which is roughly the least that it could have.", "In LAK it is a metal, whose electrons carry and scatter heat, so Slack's estimate is left out."]}, "run_times": {"this_calculation": ["The learned potential PET-OMat, finite-difference Hessian to precondition DFT's relaxation, 5 runs (5 atoms): 8 to 9 s each on 4 vCPUs (Intel Xeon), summing to 41 s.", "VASP, LAK relaxation in a fixed cell for the elastic constants, 5 runs (5 atoms, 2,890 k-points, spin-polarised): from 24 min (3 steps) to 4.9 h (8 steps) on 32 vCPUs, summing to 12 h.", "Together these used 369 vCPU-hours."]}}